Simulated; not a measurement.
{"formula": "LiSr4B3N6", "space_group": "Im-3m", "property": "surface energy and band edges", "of": {"face": "(1 0 0)", "termination": "half a plane of Sr, with N at 0.52 Å beneath it as cut"}, "method": {"name": "r²SCAN on a slab, with HSE06 for the band edges that are marked so", "program": "dft", "known_error": "In our tests on ten faces, ionisation energies were on average 0.4 eV off in HSE06 and 0.8 in r²SCAN, and up to 1.1 and 1.7 too low (MgO), and seven faces' affinities 0.3 and 0.4 eV off on average, and up to 0.9 and 1.2; the surface energy is untested."}, "notes": ["The cut leaves half of one plane on each side, and a face that ends in a whole plane can have very different values.", "The cut breaks 21.6 Sr–N (2.68 Å) and 3.6 Li–N (2.38 Å) bonds per nm², for the two new faces together.", "The slab is bare and stoichiometric. A learned potential (PET-OMat) chose its cut and starting positions, from which r²SCAN relaxed it, with its middle held. A reconstruction may have been missed.", "The remaining notes are on the crystal's structure and ground state.", "The gap in r²SCAN is typically 20 to 30% too narrow, by our tests."], "caution": "Some of these results are doubtful; see the notes after them.", "structure": {"cell": {"a": 7.445}, "sites": [["Li", "2a", 0, 0, 0], ["Sr", "8c", 0.25, 0.25, 0.25], ["B", "6b", 0, 0.5, 0.5], ["N", "12e", 0.3198, 0, 0]], "relaxed_in": "r²SCAN", "starting_structure": "a measured one from the Crystallography Open Database", "slab": {"atoms": 70, "thickness_A": 18.6, "surface_cell": {"a": 7.45, "b": 7.45, "gamma": 90.0}}}, "values": {"surface_energy_J_per_m2": 1.18, "ionisation_energy_eV": 1.58, "electron_affinity_eV": -1.0, "ionisation_energy_hse06_eV": 2.01, "electron_affinity_hse06_eV": -1.2, "tensile_surface_stress_averaged_over_directions_N_per_m": -0.1, "outer_atoms_move_out_from_slab_middle_A": {"Sr": -0.35}}, "ground_state": {"method": "r²SCAN", "program": "dft", "energy_above_hull_meV_per_atom": 0, "magnetic_order": "none"}, "notes_on_the_results": {"notes": ["The ionisation energy lies outside the usual range, so it may be wrong.", "The slab's lowest empty level lies 1.6 eV below the crystal's conduction band. It isn't counted as a state of the face, since it is bound by under 0.7 eV, if at all, and so probably spreads into the vacuum."]}, "run_times": {"this_property": ["The learned potential PET-OMat, first guess at the structure, which DFT may not use (14 atoms): 16 s on 4 vCPUs (AMD EPYC).", "The learned potential PET-OMat, screening and relaxations of candidate slabs, 4 runs (at most 128 atoms): from 1.8 min (1 face) to 5.4 min (7 faces) on 16 vCPUs (AMD EPYC), summing to 13 min.", "r²SCAN relaxation in a fixed cell, 4 runs (cell with vacuum, 6 steps): from 17 s (42 atoms, 9 k-points) to 54 s (84 atoms, 6 k-points) on 16 vCPUs, summing to 2.2 min.", "r²SCAN single point, 9 runs: from 15 s (56 atoms, 4 k-points, cell with vacuum) to 7.2 min (126 atoms, 36 k-points, cell with vacuum) on 16 vCPUs (AMD EPYC), summing to 13 min.", "r²SCAN single point, 7 runs: from 9 s (14 atoms, 64 k-points) to 75 s (14 atoms, 1,053 k-points) on 4 vCPUs (AMD EPYC), summing to 3.0 min.", "r²SCAN single point with band energies, 2 runs (cell with vacuum): 38 s (70 atoms, 9 k-points, bands at 10 k-points) and 84 s (84 atoms, 8 k-points, bands at 14 k-points) on 16 vCPUs (AMD EPYC).", "r²SCAN single point with band energies, 2 runs (14 atoms, bands at 1 k-point): 7 s (4×4×4 k-mesh) and 8 s (32 k-points) on 4 vCPUs (AMD EPYC).", "HSE06 single point with band energies (14 atoms, 4×4×4 k-mesh, bands at 1 k-point): 18 s on 16 vCPUs (AMD EPYC).", "HSE06 single point, 2 runs (4 k-points, cell with vacuum): 31 s (42 atoms) and 62 s (56 atoms) on 16 vCPUs (AMD EPYC).", "Together these used 8.7 vCPU-hours.", "These runs were for 4 cuts of its faces together."]}}